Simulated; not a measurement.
{"formula": "BaSrVS4", "space_group": "P2_1/m", "property": "infrared spectrum", "method": {"name": "r²SCAN+U+rVV10 (U = 1 eV on V), from the harmonic vibrations at Γ and the Born charges, with those charges from Berry phases, and with the electronic permittivity in HSE06", "program": "dft", "known_error": "In our tests of r²SCAN on 200 measured infrared and Raman lines of 41 crystals, half of the frequencies were within 1.6% and nine in ten within 7%, soft ones worst, but no intensity was compared with a measurement; none of those tests was on a magnet or was in r²SCAN+U+rVV10."}, "notes": ["By symmetry, the optical modes are 13Ag + 8Bg, seen in Raman spectra alone; and 7Au + 11Bu, seen in infrared spectra alone.", "Only a few kinds of bond are examined in naming a mode's motion, so it may also stretch others.", "The magnetic order has less symmetry than the atoms, and the modes are averaged over its domains, so any splitting that it causes is left out.", "The lines are at their harmonic, transverse frequencies. Stability away from Γ wasn't calculated. Intensities are areas, averaged over directions and for a mole of the formula as it's written. A relative one has the largest as 100, and is null where symmetry forbids the line. Brackets give the direction of the field that is absorbed. Only the main shares of the kinetic energy are given.", "The remaining notes are on the crystal's structure and ground state.", "r²SCAN+rVV10 can choose the wrong magnetic order, or give one to a crystal that really has none."], "caution": "Some of these results are doubtful; see the notes after them.", "structure": {"cell": {"a": 6.709, "b": 6.574, "c": 8.678, "beta": 108.63}, "sites": [["Ba", "2e", 0.213, 0.25, 0.4254], ["Sr", "2e", 0.2781, 0.25, 0.9527], ["V", "2e", 0.7135, 0.25, 0.8028], ["S", "2e", 0.8899, 0.25, 0.0634], ["S", "2e", 0.9149, 0.25, 0.6432], ["S", "4f", 0.5073, 0.0054, 0.2546]], "relaxed_in": "r²SCAN+rVV10", "starting_structure": "a calculated one from the Alexandria database"}, "values": {"infrared_active_lines": 18, "strongest_line_cm-1": 408, "its_intensity_km_per_mol": 637, "total_intensity_km_per_mol": 2508, "highest_polar_longitudinal_frequency_cm-1": 500, "lines": [{"frequency_cm-1": 28, "symmetry": "Au (∥ b)", "relative_intensity": 18, "raman_active": false, "kinetic_energy": "S 67%, Sr 32%"}, {"frequency_cm-1": 61, "symmetry": "Bg", "relative_intensity": null, "raman_active": true, "kinetic_energy": "Sr 77%, S 15%"}, {"frequency_cm-1": 65, "symmetry": "Ag", "relative_intensity": null, "raman_active": true, "kinetic_energy": "Ba 77%"}, {"frequency_cm-1": 65, "symmetry": "Bg", "relative_intensity": null, "raman_active": true, "kinetic_energy": "Ba 75%"}, {"frequency_cm-1": 72, "symmetry": "Au (∥ b)", "relative_intensity": 3, "raman_active": false, "kinetic_energy": "Ba 55%, Sr 30%"}, {"frequency_cm-1": 81, "symmetry": "Bu (⊥ b)", "relative_intensity": 5, "raman_active": false, "kinetic_energy": "Ba 62%, Sr 25%"}, {"frequency_cm-1": 86, "symmetry": "Ag", "relative_intensity": null, "raman_active": true, "kinetic_energy": "Ba 60%, Sr 20%, S 15%"}, {"frequency_cm-1": 90, "symmetry": "Ag", "relative_intensity": null, "raman_active": true, "kinetic_energy": "Sr 43%, Ba 22%, S 21%"}, {"frequency_cm-1": 105, "symmetry": "Bg", "relative_intensity": null, "raman_active": true, "kinetic_energy": "S 50%, V 30%, Ba 18%", "motion": "shifts VS₄ groups"}, {"frequency_cm-1": 106, "symmetry": "Ag", "relative_intensity": null, "raman_active": true, "kinetic_energy": "Sr 55%, Ba 23%, S 21%"}, {"frequency_cm-1": 119, "symmetry": "Au (∥ b)", "relative_intensity": 2, "raman_active": false, "kinetic_energy": "S 75%", "motion": "turns VS₄ groups"}, {"frequency_cm-1": 120, "symmetry": "Bu (⊥ b)", "relative_intensity": 13, "raman_active": false, "kinetic_energy": "Ba 56%, Sr 23%, S 20%"}, {"frequency_cm-1": 120, "symmetry": "Bg", "relative_intensity": null, "raman_active": true, "kinetic_energy": "S 90%", "motion": "turns VS₄ groups"}, {"frequency_cm-1": 132, "symmetry": "Au (∥ b)", "relative_intensity": 0, "raman_active": false, "kinetic_energy": "S 68%, V 23%"}, {"frequency_cm-1": 135, "symmetry": "Ag", "relative_intensity": null, "raman_active": true, "kinetic_energy": "S 46%, V 35%, Ba 15%", "motion": "shifts VS₄ groups"}, {"frequency_cm-1": 142, "symmetry": "Bg", "relative_intensity": null, "raman_active": true, "kinetic_energy": "S 98%", "motion": "turns VS₄ groups"}, {"frequency_cm-1": 143, "symmetry": "Bu (⊥ b)", "relative_intensity": 19, "raman_active": false, "kinetic_energy": "S 65%, Sr 17%"}, {"frequency_cm-1": 149, "symmetry": "Bu (⊥ b)", "relative_intensity": 23, "raman_active": false, "kinetic_energy": "Sr 49%, S 30%, V 20%"}, {"frequency_cm-1": 150, "symmetry": "Au (∥ b)", "relative_intensity": 7, "raman_active": false, "kinetic_energy": "S 96%", "motion": "bends VS₄ groups"}, {"frequency_cm-1": 152, "symmetry": "Bu (⊥ b)", "relative_intensity": 21, "raman_active": false, "kinetic_energy": "S 55%, Sr 29%"}, {"frequency_cm-1": 152, "symmetry": "Ag", "relative_intensity": null, "raman_active": true, "kinetic_energy": "S 44%, Sr 41%"}, {"frequency_cm-1": 154, "symmetry": "Ag", "relative_intensity": null, "raman_active": true, "kinetic_energy": "S 72%, Sr 21%", "motion": "turns VS₄ groups"}, {"frequency_cm-1": 160, "symmetry": "Bg", "relative_intensity": null, "raman_active": true, "kinetic_energy": "S 85%", "motion": "bends VS₄ groups"}, {"frequency_cm-1": 164, "symmetry": "Au (∥ b)", "relative_intensity": 24, "raman_active": false, "kinetic_energy": "S 92%"}, {"frequency_cm-1": 177, "symmetry": "Bg", "relative_intensity": null, "raman_active": true, "kinetic_energy": "S 94%", "motion": "bends VS₄ groups"}, {"frequency_cm-1": 193, "symmetry": "Ag", "relative_intensity": null, "raman_active": true, "kinetic_energy": "S 88%", "motion": "bends VS₄ groups"}, {"frequency_cm-1": 198, "symmetry": "Bu (⊥ b)", "relative_intensity": 1, "raman_active": false, "kinetic_energy": "S 85%", "motion": "bends VS₄ groups"}, {"frequency_cm-1": 201, "symmetry": "Bu (⊥ b)", "relative_intensity": 8, "raman_active": false, "kinetic_energy": "S 83%", "motion": "bends VS₄ groups"}, {"frequency_cm-1": 213, "symmetry": "Ag", "relative_intensity": null, "raman_active": true, "kinetic_energy": "S 93%", "motion": "bends VS₄ groups"}, {"frequency_cm-1": 246, "symmetry": "Ag", "relative_intensity": null, "raman_active": true, "kinetic_energy": "S 88%", "motion": "bends VS₄ groups"}, {"frequency_cm-1": 254, "symmetry": "Bu (⊥ b)", "relative_intensity": 5, "raman_active": false, "kinetic_energy": "S 89%", "motion": "bends VS₄ groups"}, {"frequency_cm-1": 387, "symmetry": "Bu (⊥ b)", "relative_intensity": 17, "raman_active": false, "kinetic_energy": "S 95%", "motion": "stretches V–S"}, {"frequency_cm-1": 392, "symmetry": "Ag", "relative_intensity": null, "raman_active": true, "kinetic_energy": "S 98%", "motion": "stretches V–S symmetrically"}, {"frequency_cm-1": 408, "symmetry": "Au (∥ b)", "relative_intensity": 100, "raman_active": false, "kinetic_energy": "S 58%, V 42%", "motion": "stretches V–S antisymmetrically"}, {"frequency_cm-1": 412, "symmetry": "Bg", "relative_intensity": null, "raman_active": true, "kinetic_energy": "S 57%, V 42%", "motion": "stretches V–S antisymmetrically"}, {"frequency_cm-1": 430, "symmetry": "Ag", "relative_intensity": null, "raman_active": true, "kinetic_energy": "S 53%, V 47%", "motion": "stretches V–S antisymmetrically"}, {"frequency_cm-1": 438, "symmetry": "Bu (⊥ b)", "relative_intensity": 81, "raman_active": false, "kinetic_energy": "S 55%, V 45%", "motion": "stretches V–S antisymmetrically"}, {"frequency_cm-1": 477, "symmetry": "Ag", "relative_intensity": null, "raman_active": true, "kinetic_energy": "V 50%, S 49%", "motion": "stretches V–S antisymmetrically"}, {"frequency_cm-1": 482, "symmetry": "Bu (⊥ b)", "relative_intensity": 44, "raman_active": false, "kinetic_energy": "S 51%, V 48%", "motion": "stretches V–S antisymmetrically"}]}, "ground_state": {"method": "r²SCAN+rVV10", "program": "dft", "energy_above_hull_meV_per_atom": 41, "magnetic_order": "ferromagnetic", "kind_of_order_is_decided_in_this_method": false}, "notes_on_the_results": {"notes": ["In r²SCAN+rVV10 the gap is under 0.3 eV, so the crystal was relaxed again in r²SCAN+U+rVV10, with a U of 1 eV on V. These results are for that crystal, and the structure that is given is the one from which it began. The new cell is 0.4% larger, and its gap on the k-mesh is 0.33 eV. In our tests HSE06's electronic permittivity was 5% below the measured one in MnO, and 7 to 25% below PBEsol+U's in four oxides.", "The second strongest line, at 438 cm⁻¹, is 81% as strong as the strongest, so a small error could make them change places.", "The Born charges, as means over directions and each element's atoms, are 2.93 for Ba, 2.21 for Sr, 2.81 for V and −1.99 for S. A line's dipole needn't follow from the mean Born charges, since their principal values run from 2.49 to 3.70 for Ba, from 1.66 to 2.72 for Sr, from 1.95 to 3.71 for V and from −3.43 to −1.22 for S.", "The polar mode at 28 cm⁻¹ is so soft that a small error in the forces would move it far.", "The remaining notes are on the crystal's structure and ground state.", "The magnetic order is undecided, since an order that lay near or below parallel spins in rougher runs has no final run on this structure.", "A distortion to a lower symmetry strains the crystal by up to 0.5% and shifts atoms by up to 0.03 Å, which is averaged out in the structure that is given.", "Calculated moments can open a gap as narrow as this crystal's in one that is really a metal, as r²SCAN's do in TaSe₂, though a real gap may also be wider."]}, "run_times": {"this_property": ["r²SCAN+U+rVV10 single point, 4 runs (spin-polarised): from 13 s (28 atoms, 18 k-points) to 55 s (28 atoms, 64 k-points) on 16 vCPUs (AMD EPYC), summing to 1.7 min.", "r²SCAN+U+rVV10 search for the lowest filling of the orbitals (28 atoms, 4 k-points, spin-polarised, light settings): 18 min on 4 vCPUs (Intel Xeon).", "r²SCAN+U+rVV10 relaxation, 2 runs (28 atoms, spin-polarised): 78 s (36 k-points, 7 steps) and 2.7 min (64 k-points, 2 steps) on 16 vCPUs.", "r²SCAN+U+rVV10 single point with band energies, 3 runs (14 atoms, 96 k-points, spin-polarised): from 15 s (bands at 37 k-points) to 28 s (bands at 196 k-points) on 16 vCPUs (AMD EPYC), summing to 59 s.", "r²SCAN+U+rVV10 finite-difference Γ-point phonons with their ground state, 2 runs (14 atoms, spin-polarised): 35 min (96 k-points) and 37 min (420 k-points) on 16 vCPUs.", "r²SCAN+U+rVV10 single point with Berry-phase polarisation, 43 runs (14 atoms, 180 k-points, spin-polarised): 37 s to 2.5 min each on 16 vCPUs, summing to 46 min.", "HSE06 single point (14 atoms, 24 k-points, spin-polarised): 18 min on 16 vCPUs (AMD EPYC).", "HSE06 DFPT permittivity and Born charges with their ground state (14 atoms, 24 k-points, further k-points of its own for the field's response, spin-polarised): 14 min on 32 vCPUs (Intel Xeon).", "Together these used 47 vCPU-hours."]}}